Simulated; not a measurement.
{"step": "NH2* → NH* + H*", "face": "Al₃Ti(110)", "about": "Part of a network of reactions for the thermal atomic layer deposition of Al3Ti on itself. The slab was cut from the crystal at rev-vdW-DF2's lattice (a = 3.833, c = 8.610 Å), and is 8.1 Å thick, with its lowest 57% of atoms held and Al outermost. In rev-vdW-DF2 it had the lowest surface energy of 23 endings of 9 low-index faces that aren't polar, each in its smallest cell, at chemical potentials midway between those of the film's equilibria with its two neighbouring solids. In rev-vdW-DF2's tests of this slab with Cl, CO and an adatom, a finer k-mesh than the energies' moved an energy of adsorption by up to 0.03 eV (1.9%), a wider cell (where the site was the same) by 0.007 eV (0.5%), and more held layers by 0.07 eV (4.5%), where the percentages are of those energies' mean size.", "method": "Plane-wave PAW DFT in our DFT code. rev-vdW-DF2 made the structures and vibrations, from starts that learned potentials proposed, and r²SCAN+rVV10, optB88-vdW and RPBE are single points on those structures. optB88-vdW is close kin to rev-vdW-DF2, so their agreement shows little, and RPBE has no dispersion, so it binds large fragments too weakly. A star marks what is adsorbed. Each fragment is alone in its cell on a clean face, where a film that grows is crowded and rough. Energies are electronic, with no zero-point energy unless they say so. The slab is Al66Ti18, with its lowest 48 atoms held, in a cell of 1.40 nm² by 22.5 Å, with a dipole correction. Its k-mesh is 2×2 shifted for structures and 3×3 shifted for energies, which are extrapolated from a Gaussian smearing of 0.2 eV. Each energy had a search for lower electronic states. rev-vdW-DF2's also tested for a magnet, and the other methods have spin only where it found one. Wavenumbers are with the slab held still, so by the reduced mass the stretch of a bond to one of its atoms is too low, by up to about half where that atom is much the lighter. Reactants and products are each at their lowest found, and apart, from runs that aren't among those timed here. Atoms count as bonded within 1.22 times the sum of their covalent radii plus 0.1 Å, and hollows of different stacking aren't told apart.", "search": "The learned potential PET-MAD began 18 scans and 40 guesses with the bonds half made, and refined the lowest, which it also tried at 24 other places. Another learned potential climbed from 32 copies of the lowest tops. DFT tried 2 of the lowest paths, and a lower one may exist. Moves between sites and conformers are taken to be faster than the step. One calculator jumped between all these structures, which is the likely cause of any warning on its trajectory's energy.", "known_errors": ["Against 15 barriers of small molecules on Ru, Rh, Ir and NiAl, derived from measurements (three are those of functionals that match molecular beams, one of them RPBE), the mean absolute error was 0.41 eV (46% of the mean size) in rev-vdW-DF2, 0.50 (55%) in r²SCAN+rVV10, 0.35 (39%) in optB88-vdW and 0.16 (18%) in RPBE. On average rev-vdW-DF2 put the 7 from the gas 0.56 eV (77%) too low, the 5 splittings on the surface 0.29 eV (31%) too low and the 3 recombinations 0.28 eV (22%) too high. In rev-vdW-DF2, 29 differences between them of over 0.2 eV (0.87 on average) were 58% off, and 86% had the right sign. So rev-vdW-DF2 missed our pass mark (0.2 eV and 25%, with differences under 50% off and 85% right in sign). RPBE met it. Trends between faces are barely tested. No measured case had a halogen, a precursor or a large ligand, or was on Mo or a silicide.", "A random 162 steps were searched again on PET-MAD alone, about three times as hard and from another seed. In rev-vdW-DF2 its top was over 0.1 eV lower (about 14% of a typical barrier) in 24, and that much higher in 11. Only 10 of the lower ones were converged saddles that lead to the products, and those were at most 0.5 eV lower.", "As a test of the program alone, VASP made r²SCAN+rVV10 single points on the same structures for 1099 steps of smaller fragments without spin. Its barriers differed from our DFT code's by a mean 0.004 eV (0.6% of their mean size), and by at most 0.03."], "outcome": "The top is a saddle that was converged on DFT's forces, with a negative curvature along its mode. DFT relaxations from its two sides gave the structures before and after it. Those could stop at 0.05 eV/Å, so either may be a shelf and no true minimum.", "top_above_the_reactants_eV": {"rev-vdW-DF2": 0.87, "r²SCAN+rVV10": 0.96, "optB88-vdW": 0.89, "RPBE": 1.09, "range": "0.22 eV, 23% of their mean size (0.09 eV without RPBE)"}, "reaction_energy_eV": {"rev-vdW-DF2": -0.17, "r²SCAN+rVV10": -0.12, "optB88-vdW": -0.22, "RPBE": 0.12, "range": "0.34 eV, 216% of their mean size (0.10 eV without RPBE)", "signs": "differ, but only by RPBE's"}, "rates": {"about": "By transition-state theory, at kT/h over the highest in free energy of the top and the two sides, with no tunnelling, diffusion or count of equivalent paths. Where two fragments meet, a constant is per site, and is to be multiplied by both coverages. The adsorbate's atoms vibrate harmonically on a rigid slab, with imaginary modes and those under 50 cm⁻¹ raised to that, which understates the entropy of what is loosely bound.", "°C": [200, 300, 400], "forward": {"rev-vdW-DF2_zero_point_change_to_the_top_eV": -0.19, "rev-vdW-DF2_prefactor_over_the_top_at_300_°C_per_s": "5.7e+12", "log10_rate_constant_per_s": {"rev-vdW-DF2": [5.4, 6.8, 7.7], "r²SCAN+rVV10": [4.5, 6.0, 7.1], "optB88-vdW": [5.2, 6.6, 7.6], "RPBE": [3.1, 4.9, 6.1], "range": [2.3, 1.9, 1.6], "range_without_RPBE": [0.9, 0.8, 0.6]}}, "backward": {"rev-vdW-DF2_zero_point_change_to_the_top_eV": -0.04, "rev-vdW-DF2_prefactor_over_the_top_at_300_°C_per_s": "1.2e+13", "log10_rate_constant_per_s": {"rev-vdW-DF2": [2.4, 4.3, 5.7], "r²SCAN+rVV10": [2.0, 4.0, 5.4], "optB88-vdW": [1.6, 3.7, 5.1], "RPBE": [3.2, 5.0, 6.2], "range": [1.6, 1.3, 1.1], "range_without_RPBE": [0.8, 0.6, 0.6]}}}, "in_rev-vdW-DF2": {"apart": {"NH2*": "N to 2 Al", "H*": "H to 2 Al and 1 Ti", "NH*": "N to 2 Al and 1 Ti"}, "along_the_path": {"before": {"eV_against_the_top_on_the_structures_mesh": -0.9, "parting_N1–H3_Å": 1.03, "bonded": "N to 2 Al"}, "top": {"eV_against_the_top_on_the_structures_mesh": 0.0, "parting_N1–H3_Å": 1.43, "bonded": "N to 2 Al and 1 Ti; H to 1 Ti"}, "after": {"eV_against_the_top_on_the_structures_mesh": -1.07, "parting_N1–H3_Å": 2.53, "bonded": "N to 2 Al and 1 Ti; H to 2 Al and 1 Ti"}}, "at_the_top": {"bonds_to_the_slab_Å": {"N1–Al(s)": [1.91, 1.93], "N1–Ti(s)": [2.44], "H3–Ti(s)": [1.9]}, "own_bonds_Å": {"N1–H2": 1.02}, "bader_charge_e": -1.46, "bader_charges_e": {"N1": -1.73, "H2": 0.37, "H3": -0.11}, "work_function_eV": {"clean": 4.3, "with_it": 4.02}, "d_band_centre_of_the_bonded_atoms_when_clean_eV": 1.23, "largest_move_of_a_slab_atom_Å": 0.2, "wavenumbers_cm-1": "1270i 277 389 486 513 737 879 1493 3378", "structure_Å": "N1 0.00 0.00 0.82; H2 0.06 -0.19 1.83; H3 -0.35 -1.36 0.60; Ti(s) 0.08 -1.28 -1.25; Al(s) 1.52 0.87 0.02; Al(s) -1.43 0.99 0.05"}}, "run_times": ["a search for a fragment's poses with the learned potential PET-MAD (87 atoms): 89 s on 16 vCPUs (AMD EPYC).", "a search for a step's saddles with the learned potential PET-MAD (87 atoms): 1,173 s on 16 vCPUs (Intel Xeon).", "rev-vdW-DF2 search for a saddle and its ends in our DFT code, with the learned potential PET-MAD choosing the steps (87 atoms): 351 s on 16 vCPUs (AMD EPYC).", "rev-vdW-DF2 relaxation of a slab in our DFT code (84 atoms): 22 s on 16 vCPUs (AMD EPYC).", "rev-vdW-DF2 single point on a slab in our DFT code, with a search for lower electronic states, 3 runs (84 to 87 atoms): 23 to 617 s each on 16 vCPUs (AMD EPYC, Intel Xeon).", "r²SCAN+rVV10 single point on a slab in our DFT code, with a search for lower electronic states, 2 runs (84 to 87 atoms): 110 to 299 s each on 16 vCPUs (AMD EPYC, Intel Xeon).", "optB88-vdW single point on a slab in our DFT code, with a search for lower electronic states, 2 runs (84 to 87 atoms): 27 to 43 s each on 16 vCPUs (AMD EPYC).", "RPBE single point on a slab in our DFT code, with a search for lower electronic states, 2 runs (84 to 87 atoms): 31 to 115 s each on 16 vCPUs (AMD EPYC, Intel Xeon).", "searches for saddles and their ends with a learned potential, and not DFT (87 atoms): 17 s on one shared H100.", "rev-vdW-DF2 force constants of an adsorbate by finite differences in our DFT code (87 atoms): 173 s on 16 vCPUs (AMD EPYC)."]}